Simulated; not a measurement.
{"material": "amorphous SiO₂/largely crystalline HfO₂ with an oxide layer of 50% Ce and 50% Gd, at 10.9×10¹⁴ cations/cm²", "family": "thinner and thicker dipole layers between amorphous silica and largely crystalline hafnia", "design": {"dopant": "Ce", "codopant": "Gd", "share": 50, "cations": 12}, "added_cations_1e14_per_cm2": {"Ce": 5.44, "Gd": 5.44}, "method": "Learned potentials made this structure. NEP89 quenched the two films, and PET-MAD relaxed them, and then, with every mass set to 25 u, melted the middle of the stack at 5000 K, held it at 3200 K for 4.5 ps, cooled it to 1400 K in 9 ps and then to 100 K, and relaxed it. r²SCAN in VASP at 420 eV (PAW, Γ point, dipole correction) then relaxed it for up to 12 steps, towards 0.12 eV/Å. Atoms tagged 0 stayed where the potentials put them, and those tagged 2 moved as one body. A threshold shift is the vacuum step of a blank, which is the same stack with a layer of HfO₂, less this stack's. The learned potential is poor for open 4f shells, so it melted Y in place of Gd, and only the DFT relaxation tells the two apart. There Gd is trivalent, with its 4f electrons held in the core, so their levels are left out of the gap. Our DFT code has no PAW file of Eu, Gd or Yb with 4f in the core, so VASP calculated these cells. The undoped ones are our DFT code's. The blank's layer has as many cations as this one. What HSE06 adds to the blank is taken from a blank with eight. No cell was tested for whether bonds still join the silica to the hafnia.", "check_against_measurements": "At this dose the method failed its check. With La, Al and Y, mean shifts from the blank were 0.37 V off, where predicting no shift gives 0.29, though the three came out in the measured order. From the stack with no layer, which wasn't the check's zero, they were 0.20 V off. The measured values were interpolated or scaled from other doses, and the other elements and quantities are unchecked at this one. No measured shift was compared for Ce. Measured with Gd alone, in other stacks: about −0.35 V from a cap of unknown dose, though +0.11 V without the gate's silicon overlayer (Caraveo-Frescas et al., Applied Physics Letters, 2012).", "limits": "There is no silicon channel, gate metal or fixed charge, and the layer was put at the interface by hand. The potentials have no explicit long-range electrostatics. PET-MAD's energies favour large dipoles more than r²SCAN's do, so it probably exaggerates differences between layers. The slab's free faces can set its gap. The melt's height is fixed by an assumed volume for each oxide, which the added thickness mostly repeats.", "note": "This is one small glass. Its step scatters from glass to glass by 0.6 to 1.2 V, depending on the layer, so only the mean of many is a prediction. A state's shares are of its weight inside VASP's PAW spheres, and another division would give other shares.", "zero_of_the_shifts": "The blank only adds HfO₂ to HfO₂, which should shift nothing, yet its vacuum step lies 0.41 ± 0.05 V from that of the stack with no layer, for an unknown cause. So the zero of these shifts is unsure by about that much, and those from the blank were mostly more negative than the measured ones.", "threshold_shift_of_all_cells_V": {"mean": -0.702, "standard_error": 0.07, "cells": 125, "mean_from_the_stack_with_no_layer": -0.285}, "r2SCAN": {"vacuum_step_hafnia_less_silica_eV": -0.99, "slab_gap_eV": 1.498, "highest_filled_state_shares": {"Si": 0.0, "O": 0.95, "Hf": 0.05, "Gd": 0.0, "Ce": 0.0}, "lowest_empty_state_shares": {"Si": 0.0, "O": 0.0, "Hf": 0.0, "Gd": 0.0, "Ce": 1.0}, "threshold_shift_V": -0.939, "largest_force_left_eV_per_angstrom": 0.664, "dopants": {"Ce": {"effective_coordination_number": 5.01, "oxygen_bond_angstrom": 2.233, "share_of_its_oxygens_on_Si": 0.38, "share_of_its_oxygens_on_Hf": 0.38}, "Gd": {"effective_coordination_number": 5.74, "oxygen_bond_angstrom": 2.319, "share_of_its_oxygens_on_Si": 0.45, "share_of_its_oxygens_on_Hf": 0.42}}, "Si_O_Si_bridges": 40, "oxygens_on_one_Si": 16, "O_O_bonds": 0}, "structure_from_the_learned_potentials": {"cell_angstrom": [10.5, 10.5, 31.0], "elements": "Si Si O O Si O O Si O Si Si Si O O O O Si Si O O O O Si O O O O O Si O Si O O O O O Si O Si O Si O O O O O O O O O Si O Si Si Si Si O Si O O O O O Si Si O O O O O O Si O Hf O Hf O O O O O O O O O Hf O Hf Hf O O O O O O Hf Hf O Hf Hf O O O O O O Hf Hf O Hf Hf Hf O O Hf O Hf O O Hf O Hf O O Hf Hf O Hf O O O O O O Hf O O O O Hf O Hf O O Gd Ce O O Gd O Ce O O O Ce O O O Ce O Gd O Ce Gd O O O O O Gd O O O Ce O Gd O", "tags": "011000010001101000101101010110100101011010111000000101110001111011010101222121111121211212211212111121122221112122212222222212112221112211221111111111111111111111111111111111111", "positions_angstrom": [[4.136, 7.156, 6.524], [7.381, 9.526, 12.258], [7.745, 2.759, 11.33], [8.192, 3.64, 8.842], [0.783, 10.255, 6.176], [3.46, 0.611, 9.208], [5.888, 6.121, 8.742], [4.059, 6.236, 11.912], [10.328, 5.417, 8.121], [1.398, 2.364, 6.669], [1.23, 7.497, 6.095], [6.653, 10.211, 16.802], [7.894, 8.054, 11.6], [1.045, 3.868, 6.245], [2.988, 0.545, 11.97], [9.166, 0.664, 9.041], [3.33, 0.616, 7.6], [4.938, 7.411, 9.139], [0.316, 1.078, 14.087], [4.761, 0.127, 7.061], [8.782, 3.725, 14.124], [10.094, 5.783, 15.387], [5.347, 4.935, 7.72], [4.713, 6.531, 13.32], [4.253, 4.158, 8.629], [8.66, 10.3, 12.952], [7.31, 9.97, 7.277], [1.355, 6.401, 10.004], [8.921, 6.886, 11.102], [4.71, 5.647, 6.404], [8.611, 3.755, 10.393], [0.608, 2.029, 8.05], [0.932, 1.259, 5.54], [1.004, 0.87, 10.377], [3.703, 7.352, 8.082], [2.828, 2.783, 10.431], [5.804, 9.42, 7.345], [5.4, 2.445, 10.361], [8.678, 5.071, 14.968], [8.168, 1.87, 6.895], [10.409, 1.667, 9.457], [9.794, 10.191, 6.772], [8.11, 4.624, 16.595], [6.815, 0.166, 11.152], [2.413, 6.385, 12.341], [0.265, 6.257, 5.651], [1.03, 7.616, 7.724], [5.348, 8.243, 6.277], [2.071, 10.156, 7.194], [5.714, 8.797, 8.849], [7.937, 3.423, 7.269], [10.061, 2.988, 10.345], [8.584, 0.428, 7.519], [2.647, 1.164, 10.519], [4.222, 3.573, 10.166], [1.245, 7.104, 11.454], [6.418, 3.913, 7.092], [10.377, 4.962, 6.558], [2.784, 7.264, 5.667], [4.424, 7.278, 10.68], [10.248, 6.788, 12.077], [8.483, 5.308, 10.9], [1.933, 5.826, 16.659], [0.256, 6.779, 8.889], [6.461, 1.766, 11.408], [6.202, 9.196, 13.334], [2.973, 2.084, 6.971], [9.473, 7.417, 9.637], [0.846, 8.879, 5.324], [7.639, 6.172, 14.46], [8.918, 4.305, 6.314], [6.456, 4.341, 16.665], [3.68, 0.35, 25.611], [10.3, 7.348, 24.148], [6.166, 2.099, 23.848], [8.624, 5.634, 21.474], [6.164, 5.598, 23.855], [4.743, 7.307, 22.041], [7.417, 2.135, 19.852], [4.839, 3.849, 21.978], [2.289, 7.348, 21.713], [10.054, 7.363, 21.999], [0.915, 9.096, 23.856], [7.518, 3.844, 21.798], [0.912, 5.599, 23.861], [0.879, 7.388, 20.336], [2.334, 3.905, 21.714], [2.387, 2.099, 25.24], [6.093, 0.37, 20.223], [8.928, 3.847, 25.616], [8.889, 2.104, 23.652], [5.066, 9.13, 20.064], [2.354, 0.305, 21.718], [3.642, 2.105, 23.656], [10.081, 0.339, 21.997], [10.3, 3.848, 24.145], [3.42, 2.098, 21.515], [9.995, 2.081, 20.186], [0.816, 3.846, 20.306], [8.606, 2.109, 21.617], [6.165, 9.097, 23.852], [4.019, 7.447, 18.224], [10.054, 3.905, 21.959], [3.64, 9.096, 23.659], [3.678, 3.848, 25.614], [8.886, 5.597, 23.66], [2.386, 5.597, 25.244], [3.624, 9.044, 21.504], [5.913, 3.736, 18.109], [8.668, 9.121, 21.522], [2.386, 9.097, 25.243], [0.875, 0.398, 20.326], [8.929, 0.351, 25.606], [8.927, 7.348, 25.618], [7.635, 9.096, 25.24], [7.391, 5.356, 19.817], [10.303, 0.348, 24.139], [6.487, 3.847, 25.666], [3.637, 5.597, 23.658], [7.637, 2.099, 25.236], [3.677, 7.347, 25.613], [5.053, 0.349, 24.142], [6.49, 0.35, 25.666], [1.237, 3.846, 25.672], [3.517, 5.638, 21.532], [7.635, 5.597, 25.243], [1.989, 2.122, 19.973], [6.098, 3.808, 20.27], [1.24, 0.349, 25.666], [1.237, 7.35, 25.676], [6.487, 7.349, 25.668], [2.989, 8.327, 15.749], [4.812, 2.066, 20.019], [4.836, 0.354, 21.978], [5.049, 3.848, 24.14], [8.889, 9.094, 23.658], [7.673, 9.461, 19.576], [4.758, 5.402, 19.911], [0.915, 2.1, 23.852], [5.05, 7.346, 24.142], [2.09, 5.606, 19.77], [2.647, 8.783, 17.717], [7.572, 7.425, 21.323], [3.345, 1.519, 15.091], [10.122, 5.733, 17.629], [6.542, 7.4, 19.21], [0.175, 0.507, 18.246], [3.013, 3.276, 17.335], [4.723, 1.916, 17.015], [1.408, 8.684, 11.403], [3.6, 5.326, 17.919], [2.205, 9.107, 19.831], [9.983, 2.261, 16.217], [10.154, 9.09, 20.115], [1.464, 1.799, 16.673], [5.983, 0.444, 18.101], [6.141, 3.097, 15.71], [0.756, 7.854, 17.984], [4.47, 0.471, 13.792], [5.589, 5.722, 16.512], [9.329, 9.152, 18.006], [0.149, 3.723, 18.319], [0.525, 10.162, 12.73], [5.978, 7.34, 14.88], [5.892, 1.799, 12.92], [10.107, 5.72, 20.029], [5.804, 0.372, 15.588], [4.324, 4.76, 11.264], [0.655, 8.603, 14.238], [9.03, 2.162, 18.179], [6.576, 8.612, 16.786], [8.206, 0.274, 16.723], [2.902, 0.256, 17.456], [1.627, 6.947, 14.856], [8.448, 7.182, 18.167], [8.668, 1.672, 14.567], [7.512, 0.34, 21.744]]}, "structure_after_r2SCAN": {"cell_angstrom": [10.5, 10.5, 31.0], "elements": "Si Si O O Si O O Si O Si Si Si O O O O Si Si O O O O Si O O O O O Si O Si O O O O O Si O Si O Si O O O O O O O O O Si O Si Si Si Si O Si O O O O O Si Si O O O O O O Si O Hf O Hf O O O O O O O O O Hf O Hf Hf O O O O O O Hf Hf O Hf Hf O O O O O O Hf Hf O Hf Hf Hf O O Hf O Hf O O Hf O Hf O O Hf Hf O Hf O O O O O O Hf O O O O Hf O Hf O O Gd Ce O O Gd O Ce O O O Ce O O O Ce O Gd O Ce Gd O O O O O Gd O O O Ce O Gd O", "tags": "011000010001101000101101010110100101011010111000000101110001111011010101222121111121211212211212111121122221112122212222222212112221112211221111111111111111111111111111111111111", "positions_angstrom": [[4.136, 7.156, 6.524], [7.486, 9.604, 12.061], [7.785, 2.812, 11.389], [8.192, 3.64, 8.842], [0.783, 10.255, 6.176], [3.46, 0.611, 9.208], [5.888, 6.121, 8.742], [4.112, 6.2, 11.877], [10.328, 5.417, 8.121], [1.398, 2.364, 6.669], [1.23, 7.497, 6.095], [7.406, 10.311, 16.356], [7.914, 8.108, 11.456], [1.045, 3.868, 6.245], [3.059, 0.475, 11.937], [9.166, 0.664, 9.041], [3.33, 0.616, 7.6], [4.938, 7.411, 9.139], [0.543, 1.327, 13.449], [4.761, 0.127, 7.061], [9.388, 4.256, 13.607], [10.723, 6.248, 14.923], [5.347, 4.935, 7.72], [4.709, 6.611, 13.298], [4.253, 4.158, 8.629], [8.755, 10.337, 12.777], [7.31, 9.97, 7.277], [1.35, 6.332, 9.98], [8.955, 6.932, 11.067], [4.71, 5.647, 6.404], [8.646, 3.782, 10.387], [0.608, 2.029, 8.05], [0.932, 1.259, 5.54], [1.047, 0.862, 10.342], [3.703, 7.352, 8.082], [2.902, 2.775, 10.483], [5.804, 9.42, 7.345], [5.505, 2.481, 10.243], [9.285, 5.591, 14.473], [8.168, 1.87, 6.895], [10.42, 1.657, 9.453], [9.794, 10.191, 6.772], [8.799, 5.056, 16.097], [6.923, 0.233, 10.968], [2.461, 6.243, 12.28], [0.265, 6.257, 5.651], [1.03, 7.616, 7.724], [5.348, 8.243, 6.277], [2.071, 10.156, 7.194], [5.714, 8.797, 8.849], [7.937, 3.423, 7.269], [10.078, 2.979, 10.343], [8.584, 0.428, 7.519], [2.692, 1.157, 10.533], [4.282, 3.562, 10.152], [1.324, 7.05, 11.415], [6.418, 3.913, 7.092], [10.377, 4.962, 6.558], [2.784, 7.264, 5.667], [4.439, 7.272, 10.677], [10.297, 6.919, 12.029], [8.547, 5.35, 10.852], [2.671, 5.856, 16.147], [0.256, 6.779, 8.889], [6.503, 1.785, 11.329], [6.263, 9.238, 13.084], [2.973, 2.084, 6.971], [9.504, 7.472, 9.604], [0.846, 8.879, 5.324], [8.176, 6.662, 14.04], [8.918, 4.305, 6.314], [7.273, 4.388, 16.202], [4.547, 0.481, 25.096], [11.167, 7.479, 23.633], [7.033, 2.23, 23.333], [9.492, 5.767, 20.991], [7.031, 5.728, 23.34], [5.617, 7.439, 21.519], [8.195, 2.292, 19.459], [5.686, 3.974, 21.477], [3.149, 7.471, 21.262], [10.938, 7.503, 21.495], [1.782, 9.227, 23.341], [8.376, 4.008, 21.329], [1.78, 5.73, 23.346], [1.747, 7.498, 19.891], [3.191, 4.037, 21.185], [3.254, 2.23, 24.725], [6.971, 0.505, 19.798], [9.796, 3.978, 25.102], [9.756, 2.234, 23.137], [5.922, 9.271, 19.566], [3.22, 0.406, 21.144], [4.509, 2.236, 23.141], [10.975, 0.437, 21.473], [11.167, 3.979, 23.63], [4.26, 2.218, 21.003], [10.798, 2.188, 19.69], [1.649, 3.958, 19.83], [9.446, 2.265, 21.139], [7.032, 9.228, 23.338], [4.954, 7.579, 17.544], [10.908, 4.021, 21.462], [4.508, 9.227, 23.144], [4.545, 3.979, 25.099], [9.754, 5.728, 23.145], [3.253, 5.728, 24.73], [4.488, 9.159, 21.011], [6.745, 3.908, 17.682], [9.587, 9.282, 20.999], [3.253, 9.228, 24.728], [1.711, 0.525, 19.801], [9.796, 0.482, 25.092], [9.794, 7.479, 25.103], [8.502, 9.227, 24.726], [8.248, 5.498, 19.358], [11.17, 0.479, 23.624], [7.354, 3.978, 25.151], [4.504, 5.728, 23.143], [8.504, 2.23, 24.722], [4.544, 7.478, 25.098], [5.92, 0.48, 23.627], [7.357, 0.481, 25.151], [2.104, 3.977, 25.157], [4.366, 5.774, 21.046], [8.502, 5.728, 24.728], [2.789, 2.251, 19.502], [6.938, 3.975, 19.817], [2.107, 0.48, 25.151], [2.104, 7.481, 25.161], [7.354, 7.48, 25.154], [3.99, 8.751, 15.238], [5.624, 2.193, 19.498], [5.69, 0.491, 21.481], [5.916, 3.979, 23.626], [9.756, 9.225, 23.143], [8.569, 9.646, 19.127], [5.608, 5.574, 19.439], [1.782, 2.231, 23.338], [5.917, 7.477, 23.627], [2.938, 5.77, 19.289], [3.57, 9.018, 17.29], [8.482, 7.576, 20.842], [3.768, 1.742, 14.918], [10.894, 5.821, 17.14], [7.442, 7.59, 18.794], [0.936, 0.713, 17.714], [3.792, 3.468, 17.076], [5.436, 1.969, 16.796], [1.695, 8.599, 11.396], [4.434, 5.474, 17.469], [3.085, 9.129, 19.342], [10.622, 2.58, 15.724], [11.057, 9.193, 19.548], [2.14, 2.197, 16.31], [6.935, 0.605, 17.713], [7.318, 2.952, 15.445], [1.723, 8.087, 17.234], [4.596, 0.243, 13.724], [6.16, 5.522, 15.826], [10.234, 9.285, 17.338], [0.968, 3.794, 17.841], [0.57, 10.127, 12.531], [6.296, 7.504, 14.682], [5.839, 1.719, 12.789], [10.971, 5.828, 19.551], [6.254, 0.325, 15.322], [4.463, 4.737, 11.265], [1.31, 8.997, 14.302], [9.679, 2.182, 17.67], [7.411, 8.701, 16.463], [8.934, 0.385, 16.133], [3.744, 0.464, 17.241], [2.345, 7.266, 14.63], [9.367, 7.352, 17.807], [9.053, 2.183, 14.101], [8.398, 0.472, 21.289]]}, "run_times": ["melt and quench of 2 cells with the learned potential PET-MAD, 64 runs (177 atoms): 2,506 to 5,642 s each on 4 vCPUs (AMD EPYC, Intel Xeon).", "r²SCAN relaxation in VASP, 128 runs (177 atoms): 2,319 to 20,330 s each on 16 vCPUs (AMD EPYC, Intel Xeon).", "HSE06 single point in VASP, 4 runs (177 atoms): 1,984 to 5,320 s each on 16 vCPUs (AMD EPYC)."]}